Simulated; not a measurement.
{"formula": "InPa(BO3)2", "space_group": "C2/c", "property": "relaxed structure and formation energy", "method": {"name": "r²SCAN", "program": "dft", "known_error": "On compounds of Pa to Cm in our tests, with or without rVV10, it missed over 50 measured formation enthalpies by 0.07 to 0.08 eV per atom and 147 volumes by 2.2% on average. Its competing phases and elements may have used any of our builds. Put on one zero, their energies agreed within 0.13 meV per atom in nine of ten, but about one magnetic run in fifty ended in another state."}, "notes": ["DFT took every step of the relaxation. No distortion of lower symmetry was looked for, except any that an order of spins or orbitals brings, so the crystal may be unstable against one.", "The values with spin–orbit coupling rest on a further run, with no atom moved. All the others leave it out. With Pa to Cm we haven't tested the coupling's effect on the formation energy against measurement, and it can differ much between functionals and between programs.", "The hull is built from a list of measured and predicted phases of these elements, in the same method. Most of those were relaxed by a learned potential and then loosely by DFT, which in a few left the potential's cell as it was.", "In our tests the cohesive energies of Th to Cm missed by up to 1 eV per atom.", "A label such as O1 counts that element's sites, in the structure's order.", "Our list of phases has no other structure of this formula, so none was compared.", "Few compounds of Pa have been made, so a missing competing phase is likelier than usual.", "Protactinium has no stable isotope, so this crystal is radioactive.", "Where empty 5f levels set the gap, that in r²SCAN can be far narrower than a hybrid functional's, and we haven't tested it against measurement.", "With spin–orbit coupling a gap in r²SCAN is usually too narrow, so it needn't be nearer the real one than the gap without."], "caution": "Some of these results are doubtful; see the notes after them.", "structure": {"cell": {"a": 8.612, "b": 9.491, "c": 7.045, "beta": 110.03}, "sites": [["In", "4e", 0, 0.0981, 0.25], ["Pa", "4e", 0, 0.6004, 0.25], ["B", "8f", 0.2224, 0.3725, 0.2406], ["O", "8f", 0.069, 0.3768, 0.087], ["O", "8f", 0.1676, 0.2331, 0.7448], ["O", "8f", 0.2501, 0.4825, 0.3731]], "relaxed_in": "r²SCAN", "before_relaxation": {"source": "a calculated one from the Alexandria database", "space_group": "C2/c", "cell": {"a": 8.575, "b": 9.682, "c": 7.174, "beta": 109.58}, "sites": [["In", "4e", 0, 0.1006, 0.25], ["Pa", "4e", 0, 0.6003, 0.25], ["B", "8f", 0.2206, 0.3705, 0.2329], ["O", "8f", 0.0674, 0.3756, 0.08], ["O", "8f", 0.1705, 0.2362, 0.7493], ["O", "8f", 0.2495, 0.4806, 0.3616]]}}, "values": {"formation_energy_eV_per_atom": -2.691, "energy_above_hull_meV_per_atom": 97, "cohesive_energy_eV_per_atom": 6.51, "band_gap_eV": 1.99, "gap_is_direct": false, "least_direct_gap_eV": 2.01, "density_g_per_cm3": 5.69, "volume_Å3_per_atom": 13.53, "magnetic_order": "none", "formation_energy_with_spin_orbit_eV_per_atom": -2.699, "band_gap_with_spin_orbit_eV": 1.81, "least_direct_gap_with_spin_orbit_eV": 1.81, "dimensions_of_bonding": 3, "is_polar": false, "nearest_neighbours_Å": {"B–O": 1.36, "Pa–O": 2.15, "In–O": 2.81}, "neighbours": {"In": "8 O at 2.81 to 3.27 Å [4 more O at 3.46 to 3.53 Å]", "Pa": "8 O at 2.15 to 2.58 Å [distorted PaO₈ square antiprism]", "B": "3 O (1 at 1.36, 1 at 1.37 and 1 at 1.39 Å)", "O1": "1 B at 1.39 Å, 2 Pa at 2.25 and 2.58 Å and 1 In at 3.02 Å", "O2": "1 B at 1.36 Å, 1 Pa at 2.15 Å and 1 In at 3.27 Å", "O3": "1 B at 1.37 Å, 1 Pa at 2.32 Å and 2 In at 2.81 and 2.89 Å"}, "shortest_distances_of_other_pairs_Å": {"In–B": 3.19, "In–In": 3.98}, "lowest_mixture_of_other_formulas": [{"formula": "B2O3", "space_group": "P3_121", "share_of_atoms": 0.417, "formation_energy_eV_per_atom": -2.544, "structure_is_from": "the Materials Project"}, {"formula": "Pa2O5", "space_group": "R-3m", "share_of_atoms": 0.35, "formation_energy_eV_per_atom": -3.848, "structure_is_from": "our own calculations"}, {"formula": "InBO3", "space_group": "R-3c", "share_of_atoms": 0.167, "formation_energy_eV_per_atom": -2.287, "structure_is_from": "the Materials Project"}, {"formula": "In", "share_of_atoms": 0.067}], "energy_above_that_mixture_meV_per_atom": 97, "lower_form_from_a_second_start": {"space_group": "C2/c", "cell": {"a": 8.7, "b": 10.056, "c": 6.885, "beta": 102.86}, "sites": [["In", "4e", 0, 0.1126, 0.25], ["Pa", "4e", 0, 0.6734, 0.25], ["B", "8f", 0.1985, 0.3888, 0.2092], ["O", "8f", 0.086, 0.3185, 0.0738], ["O", "8f", 0.1654, 0.1741, 0.6982], ["O", "8f", 0.1728, 0.5197, 0.2472]]}}, "notes_on_the_results": {"notes": ["Through its 8 O, In shares edges with 2 In, 3 Pa and 2 B, and corners with 4 Pa and 4 B. Through its 8 O, Pa shares edges with 3 In, 2 Pa and 2 B, and corners with 4 In and 4 B. Through its 3 O, B shares edges with 1 In and 1 Pa, and corners with 2 In and 2 Pa.", "Started from a learned potential's guess instead, DFT relaxes the crystal into another form, with space group C2/c and 14.68 Å³ per atom, which is 19 meV per atom lower, and which the energy above the hull doesn't count.", "Neighbours in that form: In has 4 O (2 at 2.59 and 2 at 2.99 Å, the nearest two 74° apart) [InO₄, with angles of 74, 83, 128 and 144°; 2 more O at 3.16 Å]. Pa has 6 O (2 at 2.16 and 4 at 2.19 Å) [PaO₆ octahedron, angles 84 to 96°]. B has 3 O (2 at 1.37 and 1 at 1.39 Å). O1 has 1 B at 1.39 Å, 1 Pa at 2.19 Å and 1 In at 2.59 Å. O2 has 1 B at 1.37 Å and 1 Pa at 2.19 Å. O3 has 1 B at 1.37 Å, 1 Pa at 2.16 Å and 1 In at 2.99 Å. The shortest In–B distance is 3.32 Å.", "The other values and the later notes are of the crystal, and not of that form.", "The formation energy is relative to tetragonal In, tetragonal Pa, α-rhombohedral B and O₂ molecules.", "No moments survive from a start with parallel spins.", "The band gap is indirect, from Γ to a point near k = (0.33, 0.24, 0.37). The least direct gap lies at Γ. Here k is in the reciprocal axes of the conventional cell."]}, "run_times": {"relaxation_and_ground_state": ["The learned potential PET-MAD, first guess at the structure, which DFT may not use (20 atoms): 12 s on 4 vCPUs (AMD EPYC).", "r²SCAN single point, 3 runs (20 atoms): from 13 s (3×3×3 k-mesh) to 75 s (45 k-points, spin-polarised) on 4 vCPUs (Intel Xeon), summing to 2.6 min.", "r²SCAN relaxation, 6 runs (20 atoms): from 11 s (144 k-points, 2 steps) to 27 s (3×3×3 k-mesh, 6 steps) on 16 vCPUs (Intel Xeon), summing to 1.7 min.", "r²SCAN single point with band energies (20 atoms, 45 k-points, bands at 107 k-points): 13 s on 16 vCPUs (Intel Xeon).", "r²SCAN single point with band energies (20 atoms, 45 k-points, bands at 20 k-points): 19 s on 4 vCPUs (Intel Xeon).", "r²SCAN+SOC single point with band energies, 2 runs (20 atoms, 3×3×3 k-mesh): 13 s (bands at 13 k-points) and 26 s (with a search for the band edges over many further k-points) on 16 vCPUs.", "Together these used 53 vCPU-minutes."]}}